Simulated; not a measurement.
{"formula": "In4AsP3", "space_group": "P-43m", "property": "a dopant's or impurity's charge states, levels and formation energy", "of": {"defect": "interstitial Ni"}, "series": ["Guests between the atoms in In4AsP3 (P-43m)", "Ni between the atoms in different crystals"], "results": {"r²SCAN+rVV10": {"method": {"name": "r²SCAN+rVV10 supercell at one k-point, searched from several starting structures in PBEsol, corrected for its size, and set against HSE06's band edges, with the energies of the states that are stable or nearly so from a larger supercell of 96 atoms at four k-points", "program": "VASP 6.6.1 for the supercells and the alignment of the band edges, and our DFT code for the host's permittivities, gap in HSE06 and competing phases, with our own scripts for the search, the relaxations and the size correction", "known_error": "As it's run here, against 10 measured levels of interstitials (all in Si or Ge), this method was 0.08 eV off on average, or 7% of the gap (18% at worst), where guessing mid-gap is 27% off. Any that it didn't find in the gap (2) count as at its edge. That passed our mark. The tests of the method as it's run here weren't blind: the calculation, and our rules for which values count, were refined after results on those cases had been seen, though nothing was fitted to them. Formation energies were checked only for 8 interstitial 3d metals in Si, and were 0.43 eV (16%) from measured ones on average, and mostly too low.", "formation_energies": "They are VASP's, all raised by 0.01 eV, which is our DFT code's difference from it on single points at a charge of 0, each with its own elements. That is because VASP's PAW files here are lighter."}, "values": {"host_band_gap_in_HSE06_eV": 1.15, "stable_charges": [1, 0], "transition_levels": [{"charges": "+1/0", "above_valence_band_eV": 0.55, "below_conduction_band_eV": 0.59}], "formation_energy_with_fermi_level_at_valence_band_top_eV": {"+2": 1.41, "+1": 1.31, "0": 1.87}, "formation_energy_with_fermi_level_in_mid_gap_eV": 1.87, "growth_for_these_energies": {"favours_the_defect": "most", "chemical_potentials_from_elements_at_0_K_eV": {"Ni": -0.51}, "in_equilibrium_with": ["solid InP from the Materials Project", "solid Ni₂InP from OQMD"]}, "unpaired_electrons": {"+1": 1, "0": 0}}, "bader_charges": {"method": "Bader's partition of r²SCAN+rVV10's density in our DFT code, on VASP's structures and spins, in units of e. They are usually much smaller than formal charges.", "by_the_cell's_charge": {"+1": {"guest": 0.21, "nearest_neighbours": [{"element": "In", "count": 3, "mean_charge": 0.92, "in_the_perfect_crystal": 0.93}, {"element": "P", "count": 3, "mean_charge": -0.96, "in_the_perfect_crystal": -0.96}]}, "0": {"guest": 0.02, "nearest_neighbours": [{"element": "In", "count": 3, "mean_charge": 0.91, "in_the_perfect_crystal": 0.93}, {"element": "P", "count": 3, "mean_charge": -0.97, "in_the_perfect_crystal": -0.96}]}}}, "second_code": {"method": "Our DFT code repeated the stable states in r²SCAN+rVV10 as single points on VASP's structures and spins, with its own PAW files and its own energies of the elements. It then searched each for a lower electronic state, with the spin free and the atoms held. The structures, the band edges, any change in a larger supercell and any hydrogen-like estimate are taken from the first calculation, so those aren't checked.", "levels_above_valence_band": {"(+1/0)": {"VASP_eV": 0.55, "dft_eV": 0.58, "difference_as_percent_of_the_gap": 2.4}}, "formation_energy_from_the_elements_in_mid_gap": {"VASP_eV": 1.35, "dft_eV": 1.36, "difference_as_percent": 1.0}, "search_by_charge": {"+1": "It found no state more than 0.05 eV lower.", "0": "It found no state more than 0.05 eV lower."}}, "g0w0": {"method": "Our DFT code ran G₀W₀ from r²SCAN, without spin–orbit coupling, on the host's own cell, with a k-mesh of 3×3×3, and on the defect's closed shells, with the supercell's 48 sites and one k-point. A closed shell's quasiparticle gives the level with the atoms held, and our own code corrects that for the cell's size, taking its charge as a point. VASP's energy of the relaxation that follows is added where an electron leaves, and subtracted where one arrives. A level that takes several electrons at once is the mean of its steps. These levels weren't converged in the cell's size or checked against measurements, and a d or f level can depend strongly on the functional from which G₀W₀ starts.", "host's_gap_eV": 1.13, "levels": {"(+1/0)": {"r²SCAN+rVV10's_level_as_percent_of_HSE06's_gap": 48, "G₀W₀'s_level_above_its_valence_band_eV": 0.71, "as_percent_of_its_gap": 63, "steps": [{"from_charge": 0, "to_charge": 1, "G₀W₀'s_level_with_the_atoms_held_eV": 0.52, "r²SCAN+rVV10's_relaxation_energy_eV": 0.15, "change_in_a_larger_supercell_eV": 0.04}]}}}}, "HSE06": {"method": {"name": "HSE06 supercell at one k-point, with the atoms relaxed from where r²SCAN+rVV10 left them after a search in PBEsol, and also from where the other hybrid did, and corrected for its size, with r²SCAN+rVV10's changes of energy in a larger supercell of 96 atoms at four k-points", "program": "Our DFT code, after the semilocal runs in VASP 6.6.1, with our own scripts for the search, the relaxations and the size correction", "known_error": "As it's run here, against 9 measured levels of interstitials (all in Si or Ge), this method was 0.13 eV off on average, or 12% of the gap (28% at worst), where guessing mid-gap is 26% off. Any that it didn't find in the gap (2) count as at its edge. That missed our pass mark, since it lacked over a fifth of the levels. It gave no value for 1 more. The tests of the method as it's run here weren't blind: the calculation, and our rules for which values count, were refined after results on those cases had been seen, though nothing was fitted to them."}, "values": {"host_band_gap_eV": 1.15, "stable_charges": [1, 0], "transition_levels": [{"charges": "+1/0", "above_valence_band_eV": 1.0, "below_conduction_band_eV": 0.15}]}}, "DD-RSH-CAM": {"method": {"name": "DD-RSH-CAM supercell at one k-point, with the atoms relaxed from where r²SCAN+rVV10 left them after a search in PBEsol, and also from where the other hybrid did, and corrected for its size, with r²SCAN+rVV10's changes of energy in a larger supercell of 96 atoms at four k-points", "program": "Our DFT code, after the semilocal runs in VASP 6.6.1, with our own scripts for the search, the relaxations and the size correction", "known_error": "As it's run here, against 9 measured levels of interstitials (all in Si or Ge), this method was 0.23 eV off on average, or 20% of the gap (54% at worst), and mostly too high, where guessing mid-gap is 26% off. Any that it didn't find in the gap (2) count as at its edge. That missed our pass mark, since it lacked over a fifth of the levels. It gave no value for 1 more. The tests of the method as it's run here weren't blind: the calculation, and our rules for which values count, were refined after results on those cases had been seen, though nothing was fitted to them."}, "values": {"host_band_gap_eV": 1.18, "stable_charges": [2, 1, 0], "further_charges_may_be_stable": true, "transition_levels": [{"charges": "+2/+1", "above_valence_band_eV": 0.69, "below_conduction_band_eV": 0.48}, {"charges": "+1/0", "above_valence_band_eV": null, "below_conduction_band_eV": null}], "capture_of_a_carrier": {"check_of_the_relaxation_energy": {"method": "r²SCAN+rVV10 in VASP, on its own structures, corrected for each cell's size", "in_the_first_supercell_at_one_k_point_eV": 0.26, "in_96_atoms_with_four_k_points_eV": 0.11, "note": "If the defect's level is nearly degenerate, those four can hide a real Jahn–Teller distortion, and that cell's value may itself be too low."}, "doubt": "In r²SCAN+rVV10 a larger supercell with four k-points makes the relaxation energy 58% lower. If the defect's level is nearly degenerate, those four can hide a real Jahn–Teller distortion, and that cell's value may itself be too low. Neither cell's value is known to be right. This capture's own is the first cell's, so it and the distance, Huang–Rhys factor, barrier and emission that go with it can't be trusted. The zero-phonon line doesn't depend on it.", "charge_before": 1, "captures": "hole", "zero_phonon_line_eV": 0.69, "relaxation_energy_eV": 0.22, "mean_phonon_energy_meV": 25, "huang_rhys_factor": null, "classical_barrier_to_nonradiative_capture_eV": null, "emission_peak_if_radiative_eV": null, "emission_width_at_300_K_eV": null}}}}, "formation_energy_from_the_elements_in_mid_gap": {"about": "The guest comes from its element at 0 K, and any atom that it replaces returns to its own, so no compound limits their chemical potentials. The Fermi level is in the middle of HSE06's gap, and each method has its own lowest charge there. The elements have r²SCAN's structures and magnetic orders in each method, but for weak moments and moves worth under 0.05 eV, and any change that r²SCAN found in a larger supercell is added in each. Unless it's noted otherwise, the r²SCAN and rev-vdW-DF2 values are VASP's, shifted by our DFT code's difference from it on single points in r²SCAN. The HSE06 value comes from the same code and supercells as its levels, with no dispersion forces. The rev-vdW-DF2 value comes from single points in VASP on r²SCAN's structures and spins, at each charge within 0.5 eV of the lowest in r²SCAN. HSE06's and rev-vdW-DF2's formation energies haven't been checked against measurements. The charge in mid-gap is 0 in r²SCAN+rVV10, +1 in HSE06, 0 in rev-vdW-DF2. HSE06's value rests on elemental Ni, and a hybrid is poorly suited to a magnetic metal.", "r²SCAN+rVV10": {"program": "VASP, shifted towards our DFT code", "charge": 0, "energy_eV": 1.36}, "HSE06": {"program": "our DFT code", "charge": 1, "energy_eV": 0.73, "by_charge_with_fermi_level_at_valence_band_top_eV": {"+1": 0.16, "0": 1.16}}, "rev-vdW-DF2": {"program": "VASP, shifted towards our DFT code", "charge": 0, "energy_eV": 1.23}, "agreement": {"on_the_sign": "they agree", "spread_eV": 0.63, "spread_as_percent_of_the_mean_size": 57}}, "explaining_quantities": {"about": "These are for the first supercell, and the charges that came out stable, except those whose energy is only an estimate. Each functional relaxes from the last one's structure, and stops once it's predicted to gain under 8 meV more (16 in r²SCAN, after its first step), so distances may be a few hundredths of an Å off its own minimum, or still the last one's. One k-point can split bonds that should be equal, by as much as 6% for a soft centre in a narrow gap, and so a splitting of that size doesn't show a real distortion. A guest's move off its site may be false too. Orbitals are Kohn–Sham ones at the supercell's one k-point, which misses the band edges, and count from that functional's own valence-band top with no correction for the cell's charge, so they aren't transition levels. The nearest atoms needn't all be bonded.", "host_band_edges_on_r²SCAN+rVV10's_structure_with_the_mean_potentials_aligned": {"r²SCAN+rVV10": {"valence_band_top_eV": 0.0, "conduction_band_bottom_eV": 0.81}, "HSE06": {"valence_band_top_eV": -0.21, "conduction_band_bottom_eV": 0.93}}, "host_static_permittivity_in_r²SCAN_principal_values": [13.2, 13.2, 13.2], "r²SCAN+rVV10": {"moments_and_shares": "within VASP's atomic spheres", "by_charge": {"+1": {"nearest_atoms_Å": {"P": [2.27, 2.34, 2.35], "In": [2.68, 2.69, 2.74]}, "largest_move_of_a_host_atom_Å": 0.18, "the_cell's_moment_μB": 1, "moment_on_the_guest_μB": 0.65, "highest_filled_orbital": {"eV": -0.32, "percent_on_the_guest": 58}, "lowest_empty_orbital": {"eV": 0.45, "percent_on_the_guest": 69}}, "0": {"no_atom_moved_in_this_functional": true, "nearest_atoms_Å": {"P": [2.29, 2.33, 2.35], "In": [2.61, 2.62, 2.69]}, "largest_move_of_a_host_atom_Å": 0.14, "the_cell's_moment_μB": 0, "highest_filled_orbital": {"eV": 0.33, "percent_on_the_guest": 68}, "lowest_empty_orbital": {"eV": 1.99, "percent_on_the_guest": 9}}}}, "HSE06": {"moments_and_shares": "Hirshfeld's and Voronoi's, in our DFT code", "by_charge": {"+1": {"nearest_atoms_Å": {"P": [2.33, 2.39, 2.41], "In": [2.7, 2.73, 2.74]}, "largest_move_of_a_host_atom_Å": 0.18, "the_cell's_moment_μB": 1, "moment_on_the_guest_μB": 0.84, "highest_filled_orbital": {"eV": -0.56, "percent_on_the_guest": 11}, "lowest_empty_orbital": {"eV": 1.91, "percent_on_the_guest": 50}}, "0": {"nearest_atoms_Å": {"P": [2.3, 2.34, 2.37], "In": [2.61, 2.62, 2.67]}, "largest_move_of_a_host_atom_Å": 0.12, "the_cell's_moment_μB": 0, "highest_filled_orbital": {"eV": 0.16, "percent_on_the_guest": 41}, "lowest_empty_orbital": {"eV": 2.44, "percent_on_the_guest": 6}}}}, "DD-RSH-CAM": {"moments_and_shares": "Hirshfeld's and Voronoi's, in our DFT code", "by_charge": {"+2": {"nearest_atoms_Å": {"P": [2.46, 2.5, 2.5], "As": [2.63], "In": [3.05, 3.06]}, "largest_move_of_a_host_atom_Å": 0.17, "the_cell's_moment_μB": 2, "moment_on_the_guest_μB": 1.82, "highest_filled_orbital": {"eV": -0.68, "percent_on_the_guest": 0}, "lowest_empty_orbital": {"eV": 2.0, "percent_on_the_guest": 16}}, "+1": {"nearest_atoms_Å": {"P": [2.52, 2.52, 2.54], "As": [2.64], "In": [2.95, 2.98, 3.0, 3.1, 3.1, 3.11]}, "largest_move_of_a_host_atom_Å": 0.09, "the_cell's_moment_μB": 1, "moment_on_the_guest_μB": 0.99, "highest_filled_orbital": {"eV": -0.56, "percent_on_the_guest": 10}, "lowest_empty_orbital": {"eV": 2.34, "percent_on_the_guest": 12}}}}}, "structure": {"host": {"relaxed_in": "r²SCAN+rVV10", "relaxed_by": "our DFT code", "cell": {"a": 5.934}, "sites": [["In", "4e", 0.2539, 0.2539, 0.2539], ["As", "1a", 0, 0, 0], ["P", "3c", 0, 0.5, 0.5]], "starting_structure": "an ordered model of a disordered alloy, made by putting other elements into a structure from the Materials Project or the Crystallography Open Database and relaxing it with the learned potential PET-OMat"}, "defect_in_r²SCAN+rVV10": {"supercell_vectors_Å": [[-5.934, -5.934, 5.934], [-5.934, 5.934, 5.934], [-5.934, 0.0, -11.868]], "the_16_nearest_atoms_from_the_guest_by_charge_Å": {"+1": [["P", 1.89, -0.91, -0.89], ["P", -0.96, -0.91, 1.93], ["P", -0.96, 1.94, -0.91], ["In", 0.4, 0.52, -2.6], ["In", 0.41, -2.61, 0.49], ["In", -2.65, 0.51, 0.47], ["As", 1.97, 2.03, 2.03], ["In", 3.49, 0.54, 0.52], ["In", 0.47, 3.52, 0.53], ["In", 0.45, 0.54, 3.53], ["In", -2.49, -2.41, -2.43], ["P", -1.06, -0.99, -3.99], ["P", -1.07, -3.98, -1.01], ["P", -4.05, -0.98, -0.99], ["In", 3.43, -2.39, -2.41], ["As", 1.97, -3.97, 2.02]], "0": [["P", 1.92, -0.89, -0.86], ["P", -0.94, 1.94, -0.87], ["P", -0.94, -0.88, 1.97], ["In", 0.46, 0.49, -2.52], ["In", 0.42, -2.54, 0.48], ["In", -2.58, 0.52, 0.53], ["As", 1.98, 2.05, 2.07], ["In", 3.48, 0.54, 0.56], ["In", 0.47, 3.53, 0.55], ["In", 0.45, 0.55, 3.56], ["In", -2.45, -2.38, -2.37], ["P", -1.03, -0.97, -3.95], ["P", -4.02, -0.96, -0.95], ["P", -1.05, -3.99, -0.98], ["In", 3.43, -2.37, -2.34], ["In", -2.43, 3.44, -2.35]]}}}, "notes": {"on all the methods": ["Charges from +4 to −4 were calculated, in a supercell of 48 atoms whose images lie 10.3 Å apart. There, at one mean-value k-point, away from Γ, VASP relaxed 108 defect structures with PBEsol, and then, with r²SCAN+rVV10, the best at each charge that the defect held. A relaxation stops, often at its first step in the second functional, once it is predicted to gain under 4 meV more in the first or 8 meV in the second (16 after its first step), and that gain is counted. One that runs out of steps may have up to 50 meV left. The size correction (after Kumagai and Oba) uses a static permittivity of 13.2. Of the structures in PBEsol, 36 began from random places, at charges of +2, +1 and 0, and one of these came to no usable end. Where PBEsol left other forms near the best there, the lowest few were relaxed in r²SCAN+rVV10 too. Last, ten in PBEsol began from the best structure of a nearby charge, which led to a lower state at a charge of +2. That stage, with its finds carried to nearby charges, lowered the first supercell's own state by 0.09 eV at +2.", "Only its likeliest places and some random ones were calculated, so a lower one may have been missed.", "A guest that takes a host atom's site, and leaves that atom between the others, can count as this defect too, but the search often misses such forms. The values aren't compared with those of the two as separate defects, which may cost less.", "Only the nearest neighbours are listed, so longer bonds may be left out.", "Every value leaves out spin–orbit coupling, which in r²SCAN+rVV10 narrows the host's gap by 0.05 eV (6%).", "The host was relaxed with its symmetry kept. On a coarser k-mesh that both codes took, VASP's gap with the supercell's PAW files differs from our DFT code's in HSE06 by −0.004 eV (−0.3%), and in DD-RSH-CAM by −0.033 eV (−2.8%).", "DD-RSH-CAM's share of exact exchange comes from the electronic permittivity in r²SCAN, and wasn't made self-consistent. Fitted to the screening in the random-phase approximation on r²SCAN's bands, its inverse range is 1.20 Å⁻¹.", "The search can still miss a lower structure. In 91 settled defects of a random sample, twelve further random starting structures at each charge that they held lowered the least energy at some Fermi level by over 0.1 eV in 11, in r²SCAN's first supercell. The median of those falls was 0.4 eV (17% of the gap), and the largest 1.9 eV. Counting unstable charges too, 27 of 424 states fell by over 0.1 eV. This record's values include no such further random structures.", "At a charge of +2, the search's last stage replaced its earlier state, for a gain of under 0.5 eV. That earlier state could still be the lower in a larger supercell or a hybrid.", "To scale any error here, 0.1 eV is 8.7% of this crystal's gap in HSE06. The tests and other runs of ours that the methods' notes cite mostly used earlier builds of the programs."], "on r²SCAN+rVV10": ["Aligned by the mean electrostatic potential, HSE06's valence-band top lies 0.21 eV below r²SCAN+rVV10's, and its conduction-band bottom 0.12 eV above r²SCAN+rVV10's, whose gap is 0.81 eV with the supercell's settings. Unless it is said below, a deep level stays put while those edges move, so its depth changes by that edge's shift.", "With r²SCAN+rVV10, VASP also relaxed the states that are stable or nearly so in a larger supercell, of 96 atoms whose images lie 14.5 Å apart, and corrected them likewise. That changed their energies by −0.15 eV at +2, −0.02 eV at +1 and +0.02 eV at 0. In that cell they and the perfect crystal were last relaxed with four k-points in place of one, which by itself changed their energies by up to 0.09 eV. The results include those changes, while the structures and the relaxation that follows a capture are the first cell's. Any other charge takes the change of the nearest one that was repeated. Counting from the valence-band top, the first cell alone gave (+1/0) at 0.51 eV.", "At a charge of +1, with one unpaired electron and 75% of the atoms' spin on one Ni, it has 3 P at 2.27 to 2.35 Å and 3 In at 2.68 to 2.74 Å. At a charge of 0, it has 3 P at 2.29 to 2.35 Å and 3 In at 2.61 to 2.69 Å.", "These energies put the crystal 4 meV per atom above its competing phases of other formulas, which is within the functional's error, so it is taken as level with them, which narrows the chemical potentials' range or fixes them. From its element at 0 K, whatever else that would form, it costs 0.51 eV less.", "At a charge of +1 the defect can capture an electron from the conduction-band bottom, which frees 0.59 eV. The atoms then move, by 2.0 amu^½ Å in mass-weighted distance, and give 0.13 eV to phonons, so the emission peaks at 0.46 eV. Of that relaxation, 0.04 eV is the correction for the cell's size, mostly for the ions' polarisation beyond it. The motion and its forces are only those within the cell. By the forces that set off that motion, the phonons' mean energy is 23 meV, and so the Huang–Rhys factor is 5.9. That makes the band 0.13 eV wide at half its height in the cold, and 0.20 eV at 300 K. The two states' parabolas cross 0.39 eV up, which is the classical barrier to capture without light. Any error in HSE06's gap passes into these energies. Stiff modes rule the phonons' mean energy, so the Huang–Rhys factor is a lower bound. This isn't the light of a transition within Ni's own d or f shells, which wasn't calculated. In our tests of an earlier version of this method in GaN, emission peaks were 0.15 to 0.9 eV too low, or 4 to 26% of its gap.", "Where Ni has a partly filled d or f shell, its levels are less sure, since r²SCAN misplaces such a shell.", "These numbers aren't settled, and are only for information. With the Fermi level at the valence-band top, the formation energy came out at 3.15 eV at a charge of +4.", "With the Fermi level at the valence-band top, the formation energy is 2.38 eV at a charge of +3, 4.12 eV at −1, 5.99 eV at −2, 8.83 eV at −3 and 11.55 eV at −4. By these runs those charges are never stable, and in a larger cell the defect may not keep them.", "The chemical potentials rest on energies at 0 K in r²SCAN+rVV10, by our DFT code, of the elements, the host and any competing phases, each relaxed within its symmetry and searched for lower magnetic states in small cells. Those phases were picked from lists of known and predicted crystals by earlier calculations and learned potentials' estimates, so one may have been missed. Unmeasured cells that seem to be only the host with a little of the guest weren't counted.", "The potentials depend on a compound of which our lists have no measured structure. If it isn't really so stable, the defect would usually cost less."], "on HSE06": ["Our DFT code then relaxed the perfect cell and ten of the defect's structures in HSE06, on the same lattice but without dispersion forces. The perfect cell's atoms hardly moved. The valence-band top and the gap of 1.15 eV are HSE06's by our DFT code for the crystal's own cell, whose atoms were relaxed likewise, but on a k-mesh and with its symmetry kept. That hardly changed the gap.", "At each structure's end our DFT code searched for a lower electronic state, with the net spin free. The atoms were held in that search, so it can miss a state that is lower only once they have moved. For the states that count it found none more than 0.03 eV lower.", "At a charge of +1 the defect was also relaxed from the structure and spin that it has in DD-RSH-CAM, which gave no clearly lower state that it holds tightly.", "With r²SCAN+rVV10, VASP also relaxed the states that are stable or nearly so in a larger supercell, of 96 atoms whose images lie 14.5 Å apart, and corrected them likewise. That changed their energies by −0.15 eV at +2, −0.02 eV at +1 and +0.02 eV at 0. In that cell they and the perfect crystal were last relaxed with four k-points in place of one, which by itself changed their energies by up to 0.09 eV. HSE06 wasn't run in that cell, and its energies at those charges are given the same changes. Any other charge takes the change of the nearest one that was repeated.", "As the Fermi level rises through the gap, the defect's charge goes from +1 to 0. (+1/0) lies 1.00 eV above the valence-band top and 0.15 eV below the conduction-band bottom. No negative state was found to be stable in the gap.", "Counting from the valence-band top, the study from r²SCAN+rVV10's energies, in the same gap, has (+1/0) at 0.55 eV.", "At a charge of +1, with one unpaired electron and 83% of the atoms' spin on one Ni, it has 3 P at 2.33 to 2.41 Å and 3 In at 2.70 to 2.74 Å. At a charge of 0, it has 3 P at 2.30 to 2.37 Å and 3 In at 2.61 to 2.67 Å.", "In HSE06 some of the charge is in a band at a charge of +3 and −3, so those are left out.", "The defect's own relaxation in HSE06 gained 0.07 eV at +4, 0.03 eV at +2, 0.06 eV at +1, 0.02 eV at 0, 0.03 eV at −1, 0.03 eV at −2 and 0.04 eV at −4.", "Where Ni has a partly filled d or f shell, its levels are less sure, since its starting structures and spins come from semilocal functionals, and a hybrid too can misplace such a shell."], "on DD-RSH-CAM": ["Our DFT code then relaxed the perfect cell and ten of the defect's structures in DD-RSH-CAM, on the same lattice but without dispersion forces. The perfect cell's atoms hardly moved. The valence-band top and the gap of 1.18 eV are DD-RSH-CAM's by our DFT code for the crystal's own cell, whose atoms were relaxed likewise, but on a k-mesh and with its symmetry kept. That hardly changed the gap. DD-RSH-CAM's share of exact exchange falls from 100% at short range to 10% at long range, which is the inverse of the crystal's electronic permittivity, and is half way between at 0.4 Å.", "At each structure's end our DFT code searched for a lower electronic state, with the net spin free. The atoms were held in that search, so it can miss a state that is lower only once they have moved. At a charge of 0 that search didn't finish. At a charge of −2 it found a state 0.17 eV lower, with a net moment of 0.0 μB, which isn't counted, since a carrier is in a band or a wide orbital there, which gains too much by exchange with itself in so small a cell. At a charge of −4 the state that counts is that search's, with opposed moments and no net spin, and lies 0.73 eV below the state with no net spin from which the search began, which is part of its gain on relaxing.", "At a charge of +1 the defect was also relaxed from the structure and spin that it has in HSE06, which gave no clearly lower state that it holds tightly.", "With r²SCAN+rVV10, VASP also relaxed the states that are stable or nearly so in a larger supercell, of 96 atoms whose images lie 14.5 Å apart, and corrected them likewise. That changed their energies by −0.15 eV at +2, −0.02 eV at +1 and +0.02 eV at 0. In that cell they and the perfect crystal were last relaxed with four k-points in place of one, which by itself changed their energies by up to 0.09 eV. DD-RSH-CAM wasn't run in that cell, and its energies at those charges are given the same changes. Any other charge takes the change of the nearest one that was repeated.", "As the Fermi level rises through the gap, the defect's charge goes from +2 to +1, then 0. (+2/+1) lies 0.69 eV above the valence-band top and 0.48 eV below the conduction-band bottom. (+1/0) isn't settled: at a charge of 0, a further electron may well be held like the one before it, but this method can't show by how much. It isn't known whether the defect can turn negative.", "Counting from the valence-band top, the study from r²SCAN+rVV10's energies, in HSE06's gap of 1.1 eV, has (+1/0) at 0.55 eV. That puts (+1/0) 0.59 eV below HSE06's conduction-band bottom.", "At a charge of +2, with two unpaired electrons and 91% of the atoms' spin on one Ni, it has 3 P at 2.46 to 2.50 Å and 1 As at 2.63 Å. At a charge of +1, with one unpaired electron and 96% of the atoms' spin on one Ni, it has 3 P at 2.53 Å, 1 As at 2.64 Å and 3 In at 2.95 to 3.00 Å.", "In DD-RSH-CAM some of the charge is in a band at a charge of +4, +3 and −3, so those are left out.", "The defect's own relaxation in DD-RSH-CAM gained 0.13 eV at +2, 0.32 eV at +1, 0.03 eV at 0, 0.21 eV at −1, 0.04 eV at −2 and 0.78 eV at −4.", "At a charge of +1 the defect can capture a hole from the valence-band top, which frees 0.69 eV. The atoms then move, by 2.2 amu^½ Å in mass-weighted distance, and give 0.22 eV to phonons. Of that relaxation, 0.06 eV is the correction for the cell's size, mostly for the ions' polarisation beyond it. The motion and its forces are only those within the cell. By the forces that set off that motion, the phonons' mean energy is 25 meV. Any error in DD-RSH-CAM's gap passes into these energies. This isn't the light of a transition within Ni's own d or f shells, which wasn't calculated. This hybrid's light, as it's calculated here, wasn't checked against measurement. In r²SCAN+rVV10 a larger supercell with four k-points makes the relaxation energy 58% lower. If the defect's level is nearly degenerate, those four can hide a real Jahn–Teller distortion, and that cell's value may itself be too low. Neither cell's value is known to be right. This capture's own is the first cell's, so it and the distance, Huang–Rhys factor, barrier and emission that go with it can't be trusted. The zero-phonon line doesn't depend on it.", "Where Ni has a partly filled d or f shell, its levels are less sure, since its starting structures and spins come from semilocal functionals, and a hybrid too can misplace such a shell.", "These further numbers aren't settled. By DD-RSH-CAM's own states, at +4, +3, +2, +1, 0, −1, −2, −3 and −4, (+1/0) lies 1.46 eV inside the conduction band."]}, "run_times": ["HSE06 single point, with a search for lower states, in our DFT code (48 atoms): 433 s on 8 vCPUs (Intel Xeon).", "HSE06 relaxation, with a search for lower states, in our DFT code, 11 runs (48 to 49 atoms): 218 to 1,689 s each on 8 vCPUs (AMD EPYC, Intel Xeon).", "HSE06 band edges of the host in our DFT code, 2 runs (8 atoms): 9 to 12 s each on 16 vCPUs (AMD EPYC, Intel Xeon).", "HSE06 relaxation of the host's own cell in our DFT code (8 atoms): 31 s on 8 vCPUs (Intel Xeon).", "DD-RSH-CAM single point, with a search for lower states, in our DFT code, 2 runs (48 to 49 atoms): 633 to 3,193 s each on 8 vCPUs (Intel Xeon).", "DD-RSH-CAM relaxation, with a search for lower states, in our DFT code, 13 runs (48 to 49 atoms): 273 to 15,361 s each on 8 vCPUs (AMD EPYC, Intel Xeon).", "DD-RSH-CAM band edges of the host in our DFT code, 2 runs (8 atoms): 8 to 16 s each on 16 vCPUs (AMD EPYC, Intel Xeon).", "DD-RSH-CAM relaxation of the host's own cell in our DFT code (8 atoms): 18 s on 8 vCPUs (AMD EPYC).", "HSE06 single point of a reference in our DFT code (1 atoms): 94 s on 8 vCPUs (AMD EPYC).", "r²SCAN+rVV10 single point, with a search for lower states, in our DFT code, 3 runs (48 to 49 atoms): 37 to 144 s each on 8 vCPUs (AMD EPYC, Intel Xeon).", "r²SCAN+rVV10 single point of a reference in our DFT code (1 atoms): 5 s on 8 vCPUs (AMD EPYC).", "G₀W₀ of the host in our DFT code (8 atoms): 17 s on 16 vCPUs (AMD EPYC).", "G₀W₀ of a doped supercell in our DFT code (49 atoms): 185 s on 16 vCPUs (AMD EPYC)."]}